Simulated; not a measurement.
{"formula": "Rb3LiCu2F9", "space_group": "P-3m1", "property": "band gap", "method": {"name": "HSE06, without phonons or spin–orbit coupling", "program": "dft", "known_error": "In our tests on 44 magnetic insulators of 3d metals, HSE06 missed the measured gap, mostly an edge of absorption, by 0.7 eV on average, and was usually too wide."}, "notes": ["Whether the gap is direct is judged in the zone of the magnetic cell, which is twice as large as the crystal's primitive cell and folds its bands.", "HSE06 can hold up moments and open a false gap in a compound of more than divalent copper that is really a metal.", "The remaining notes are on the crystal's structure and ground state.", "r²SCAN can choose the wrong magnetic order, or give one to a crystal that really has none."], "caution": "The crystal's structure or ground state is in some doubt; see the notes after the results.", "structure": {"cell": {"a": 5.735, "c": 7.049}, "sites": [["Rb", "1a", 0, 0, 0], ["Rb", "2d", "1/3", "2/3", 0.3441], ["Li", "1b", 0, 0, 0.5], ["Cu", "2d", "1/3", "2/3", 0.8354], ["F", "3e", 0.5, 0, 0], ["F", "6i", 0.1731, 0.8269, 0.6805]], "relaxed_in": "r²SCAN", "starting_structure": "a calculated one from the Alexandria database"}, "values": {"band_gap_eV": 1.01, "gap_type": "indirect", "least_direct_gap_eV": 1.08}, "ground_state": {"method": "r²SCAN", "program": "dft", "energy_above_hull_meV_per_atom": 16, "band_gap_eV": 0.59, "magnetic_order": "antiferromagnetic"}, "notes_on_the_results": {"notes": ["The remaining notes are on the crystal's structure and ground state.", "In its magnetic order, a distortion strains the crystal by up to 0.9% and shifts atoms by up to 0.09 Å, which is averaged out in the structure that is given."]}, "run_times": {"this_property": ["HSE06 single point with band energies (30 atoms, 18 k-points, bands at 7 k-points, spin-polarised): 29 s on 16 vCPUs (AMD EPYC).", "PBEsol+U single point (30 atoms, 8 k-points, spin-polarised): 10 s on 4 vCPUs (Intel Xeon).", "HSE06 single point (30 atoms, 18 k-points, spin-polarised): 37 s on 16 vCPUs (Intel Xeon).", "Together these used 18 vCPU-minutes."]}}